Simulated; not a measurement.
{"formula": "EuAu", "space_group": "Pnma", "property": "magnetic ordering temperature, exchange couplings and magnons", "method": {"name": "r²SCAN+U (U = 5.4 eV on Eu) linear response, with a classical Monte Carlo", "program": "The DFT code and UppASD 6.0.2"}, "notes": ["The spins are turned slightly, with all the electrons free to relax, and the energy is mapped on E = −Σ J e·e over pairs of unit vectors, so a positive J favours parallel spins.", "The Curie–Weiss temperature is much rougher than an ordering temperature, and can have the wrong sign where couplings compete.", "A coupling's neighbours are the number of such pairs that an atom of its first site has, on average.", "The values leave out spin–orbit coupling.", "The remaining notes are on the crystal's structure and ground state.", "r²SCAN puts Eu's filled 4f levels too high, which narrows the gap of a compound of divalent Eu or closes it, and its volume can be 5% too small.", "r²SCAN can choose the wrong magnetic order in a metal."], "caution": "Some of these results are doubtful; see the notes after them.", "structure": {"cell": {"a": 7.697, "b": 4.707, "c": 5.986}, "sites": [["Eu", "4c", 0.1826, 0.25, 0.1392], ["Au", "4c", 0.0402, 0.25, 0.6433]], "relaxed_in": "r²SCAN", "starting_structure": "a calculated one from the Materials Project"}, "values": {"curie_temperature_K": 94, "mean_field_temperature_K": 111, "curie_weiss_temperature_K": 111, "model_keeps_the_order": true, "magnon_bandwidth_meV": 11, "mean_spins_with_what_they_induce_μB": {"Eu": 7.31}, "chief_couplings": [{"pair": "Eu–Eu", "distance_Å": 3.95, "neighbours": 4, "J_meV": 1.39}, {"pair": "Eu–Eu", "distance_Å": 4.03, "neighbours": 2, "J_meV": 1.76}, {"pair": "Eu–Eu", "distance_Å": 4.07, "neighbours": 2, "J_meV": 1.05}, {"pair": "Eu–Eu", "distance_Å": 5.67, "neighbours": 2, "J_meV": 2.33}, {"pair": "Eu–Eu", "distance_Å": 5.67, "neighbours": 2, "J_meV": 1.61}, {"pair": "Eu–Eu", "distance_Å": 5.99, "neighbours": 2, "J_meV": 1.44}, {"pair": "Eu–Eu", "distance_Å": 6.22, "neighbours": 4, "J_meV": 0.99}]}, "ground_state": {"method": "r²SCAN", "program": "dft", "energy_above_hull_meV_per_atom": 0, "magnetic_order": "ferromagnetic"}, "notes_on_the_results": {"notes": ["Europium's couplings are weak, so they can be sensitive to the PAW data, to the U, and to the orbitals on which that acts, which here are orthogonalised pseudo-atomic ones.", "In this calculation it is a metal. The moment on Au (0.12 μB) counts as induced, and not as a spin. Induced moments are by Hirshfeld's partitioning.", "All of one atom's couplings add up to: Eu +28.7 meV. The model fades them out between 12 and 24 Å, and each sum is of the faded ones, though the chief couplings are given whole.", "In the model this order is stable against every small turn, so no spiral, canting or other order lies lower.", "In one direction its order has next to no stiffness, since its layers or chains are hardly coupled or since couplings cancel, and a lone layer or chain of such spins never quite orders. So the Monte Carlo's figure is only an estimate: the temperature at which the order spreads across the finite sample that was simulated, or across one of its layers. Whether and where the real crystal orders would depend on its anisotropy and on quantum fluctuations, which are left out.", "The magnons are from linear spin-wave theory without anisotropy, and the long waves' energy doesn't go as the square of their wavevector, so no stiffness is given for them. The higher magnons would be broadened by the electrons' spin flips.", "The response is on a k-mesh of 550 points, with a smearing of 0.1 eV.", "A metal's distant couplings converge slowly. In our test on 142 metals of up to 16 atoms, by the force theorem, a k-mesh 1.5 times as fine, with the couplings faded out by 36 Å, changed the mean-field temperature by a median 1%. It changed those stiffnesses and magnon speeds that we would give as values by a median 3%, and one in ten by over 14%, and it reversed the order's stability against small turns in 9 of the metals.", "The remaining notes are on the crystal's structure and ground state.", "Spin–orbit coupling takes the ground state's density of states at the Fermi level from 0.70 to 1.00 per eV per atom. So large a change may come from a sharp peak, and is then unreliable."]}, "run_times": {"this_property": ["r²SCAN+U single point (8 atoms, 72 k-points, spin-polarised, light settings): 18 s on 4 vCPUs (AMD EPYC).", "r²SCAN+U single point with exchange couplings (8 atoms, 550 k-points, spin-polarised): 17 min on 16 vCPUs (Intel Xeon).", "UppASD, classical Heisenberg Monte Carlo temperature scan with the model's ground state and spin waves (4 spins and 2,148 couplings per cell, supercells of some thousands of spins): 13 min on 2 vCPUs (AMD EPYC).", "Together these used 4.9 vCPU-hours."]}}